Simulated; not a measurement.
{"formula": "VO2", "space_group": "Pca2_1", "property": "surface energy and band edges", "of": {"face": "(0 0 1)", "terminations": ["O, with V at 0.84 Å beneath it as cut", "O, with V at 0.75 Å beneath it as cut"]}, "method": {"name": "r²SCAN+U (U = 1 eV on V) on a slab", "program": "dft"}, "notes": ["The cut breaks 16.7 V–O (1.91 to 2.00 Å) bonds per nm², for the two new faces together.", "The slab's two sides differ, so its energy and stress are their means, and any pair of numbers is in the order of the terminations.", "With a U, the d or f electrons at a face may have several states, and no other was sought.", "The slab is bare and stoichiometric. A learned potential (PET-OMat) chose its cut.", "The remaining notes are on the crystal's structure and ground state.", "r²SCAN+U can choose the wrong magnetic order, or give one to a crystal that really has none.", "A U can give moments to a compound with one d electron that really has none, as it does the metal SrVO₃, and VO₂, whose ions really pair.", "With a U, an order of the d orbitals can distort a crystal far more than it really does."], "caution": "Some of these results are doubtful; see the notes after them.", "structure": {"cell": {"a": 5.36, "b": 4.473, "c": 4.896}, "sites": [["V", "4a", 0.0823, 0.249, 0], ["O", "4a", 0.1143, 0.479, 0.3475], ["O", "4a", 0.1305, 0.0269, 0.6713]], "relaxed_in": "r²SCAN+U (U = 1 eV on V)", "starting_structure": "a calculated one from the Open Quantum Materials Database", "slab": {"atoms": 60, "thickness_A": 24.5, "surface_cell": {"a": 4.47, "b": 5.36, "gamma": 90.0}}}, "values": {"mean_surface_energy_J_per_m2": null, "ionisation_energy_eV": null, "electron_affinity_eV": null}, "ground_state": {"method": "r²SCAN+U", "program": "dft", "energy_above_hull_meV_per_atom": 0, "magnetic_order": "ferromagnetic"}, "notes_on_the_results": {"notes": ["As cut, the slab has an electric field inside, from a polar cut or from charge that passes between its sides, and it wasn't relaxed. Another termination of this face needn't have one. Such a field tilts a slab's levels, and makes its energy depend on its thickness. So its figures are unreliable, and none is given as a value.", "The remaining notes are on the crystal's structure and ground state.", "The crystal's relaxation began in space group Pbcn with 12 atoms in the primitive cell, and didn't keep that symmetry."], "on_the_method": {"known_error": "None applies, since it gives no value."}}, "run_times": {"this_property": ["The learned potential PET-OMat, first guess at the structure, which DFT may not use (12 atoms): 8 s on 4 vCPUs (AMD EPYC).", "The learned potential PET-OMat, screening and relaxations of candidate slabs, 4 runs (at most 96 atoms): from 49 s (1 face) to 5.3 min (13 faces) on 16 vCPUs, summing to 9.2 min.", "r²SCAN+U relaxation in a fixed cell, 12 runs (spin-polarised): from 43 s (12 atoms, 300 k-points, 7 steps) to 5.0 min (60 atoms, 25 k-points, cell with vacuum, 6 steps) on 16 vCPUs, summing to 29 min.", "r²SCAN+U single point, 4 runs (12 atoms, spin-polarised): from 21 s (294 k-points) to 36 s (288 k-points) on 4 vCPUs (AMD EPYC), summing to 1.9 min.", "r²SCAN+U single point, 16 runs (spin-polarised): from 11 s (24 atoms, 16 k-points, cell with vacuum) to 11 min (60 atoms, 143 k-points, cell with vacuum) on 16 vCPUs, summing to 29 min.", "r²SCAN+U single point with band energies, 4 runs (spin-polarised, cell with vacuum): from 89 s (36 atoms, 42 k-points, bands at 46 k-points) to 4.0 min (60 atoms, 36 k-points, bands at 38 k-points) on 16 vCPUs (AMD EPYC), summing to 11 min.", "r²SCAN+U single point with band energies, 2 runs (12 atoms, bands at 1 k-point, spin-polarised): 13 s (64 k-points) and 23 s (216 k-points) on 4 vCPUs (AMD EPYC).", "HSE06 single point with band energies (12 atoms, 64 k-points, bands at 4 k-points, spin-polarised): 36 s on 16 vCPUs (AMD EPYC).", "HSE06 single point, 4 runs (spin-polarised, cell with vacuum): from 19 min (24 atoms, 16 k-points) to 59 min (36 atoms, 12 k-points) on 16 vCPUs, summing to 2.7 h.", "Together these used 64 vCPU-hours.", "These runs were for 6 cuts of its faces together."]}}